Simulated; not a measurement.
{"formula": "RbZnRuBr6", "space_group": "P312", "property": "relaxed structure and formation energy", "method": {"name": "r²SCAN+rVV10", "program": "dft"}, "notes": ["A learned potential took the relaxation's first steps, and DFT finished it. No distortion of lower symmetry was looked for, except any that an order of spins or orbitals brings, so the crystal may be unstable against one.", "The hull is built from a list of measured and predicted phases of these elements, in the same method. Most of those were relaxed by a learned potential and then loosely by DFT, which in a few left the potential's cell as it was.", "In our tests the cohesive energies of 22 transition metals missed by 0.4 eV per atom on average, and a compound carries its elements' errors in proportion.", "The formation energy is relative to bcc Rb, hcp Zn, hcp Ru and solid Br₂.", "Our list of phases has no other structure of this formula, so none was compared.", "Without a U, the gap in r²SCAN+rVV10 of a compound with moments on an open d shell can be several times too narrow.", "The calculation leaves out spin–orbit coupling, which is strong on Ru, and can change or remove the moments, and with them the order and any gap.", "r²SCAN+rVV10 can choose the wrong magnetic order, or give one to a crystal that really has none."], "caution": "Some of these results are doubtful; see the notes after them.", "structure": {"cell": {"a": 6.599, "c": 7.611}, "sites": [["Rb", "1a", 0, 0, 0], ["Zn", "1d", "1/3", "2/3", 0.5], ["Ru", "1f", "2/3", "1/3", 0.5], ["Br", "6l", 0.3716, 0.0105, 0.3088]], "relaxed_in": "r²SCAN+rVV10", "before_relaxation": {"source": "a calculated one from the Alexandria database", "space_group": "P312", "cell": {"a": 6.744, "c": 7.792}, "sites": [["Rb", "1a", 0, 0, 0], ["Zn", "1d", "1/3", "2/3", 0.5], ["Ru", "1f", "2/3", "1/3", 0.5], ["Br", "6l", 0.3748, 0.0138, 0.314]]}}, "values": {"formation_energy_eV_per_atom": -0.917, "energy_above_hull_meV_per_atom": 64, "cohesive_energy_eV_per_atom": 2.93, "band_gap_eV": 0.47, "gap_is_direct": true, "least_direct_gap_eV": 0.47, "density_g_per_cm3": 4.23, "volume_Å3_per_atom": 31.89, "magnetic_order": "ferromagnetic", "kind_of_order_is_decided_in_this_method": false, "net_moment_μB_per_formula_unit": 1.0, "dimensions_of_bonding": 3, "is_polar": false, "nearest_neighbours_Å": {"Ru–Br": 2.51, "Zn–Br": 2.6, "Rb–Br": 3.37}, "neighbours": {"Rb": "6 Br at 3.37 Å [RbBr₆ octahedron, angles 77 to 105°]", "Zn": "6 Br at 2.60 Å [ZnBr₆ octahedron, angles 82 to 96°]", "Ru": "6 Br at 2.51 Å [RuBr₆ octahedron, angles 85 to 96°]", "Br": "1 Ru at 2.51 Å, 1 Zn at 2.60 Å (Ru–Br–Zn 96°) and 1 Rb at 3.37 Å"}, "shortest_distances_of_other_pairs_Å": {"Zn–Ru": 3.81}, "lowest_mixture_of_other_formulas": [{"formula": "Rb3Ru2Br9", "space_group": "P6_3/mmc", "share_of_atoms": 0.518, "formation_energy_eV_per_atom": -1.126, "structure_is_by_analogy": true}, {"formula": "ZnBr2", "space_group": "I4_1/acd", "share_of_atoms": 0.333, "formation_energy_eV_per_atom": -1.011, "structure_is_from": "the Materials Project"}, {"formula": "RuBr3", "space_group": "Pmmn", "share_of_atoms": 0.148, "formation_energy_eV_per_atom": -0.405, "structure_is_from": "the Materials Project"}], "energy_above_that_mixture_meV_per_atom": 64}, "notes_on_the_results": {"notes": ["Another state ties with parallel spins, which are shown by convention.", "Through its 6 Br, Zn shares edges with 3 Ru. Through its 6 Br, Ru shares edges with 3 Zn. That count leaves out Rb.", "The magnetic order is undecided, since the lowest states are too close to rank with confidence.", "A distortion to a lower symmetry strains the crystal by up to 0.8% and shifts atoms by up to 0.03 Å, which is averaged out in the structure that is given. Before that averaging, Ru has 6 Br (2 at 2.48, 2 at 2.52 and 2 at 2.53 Å).", "The band gap is direct, at M. Both edges of the gap belong to the minority spin."], "on_the_method": {"known_error": "On compounds with a large volume per atom in our tests, it missed measured formation enthalpies by 0.06 eV per atom and volumes by 1.7% on average. Its competing phases and elements may have used any of our builds. Put on one zero, their energies agreed within 0.13 meV per atom in nine of ten, but about one magnetic run in fifty ended in another state."}}, "run_times": {"relaxation_and_ground_state": ["The learned potential PET-MAD, first guess at the structure, which DFT may not use (9 atoms): 12 s on 4 vCPUs (AMD EPYC).", "r²SCAN+rVV10 single point, 5 runs (9 atoms, spin-polarised): from 11 s (4×4×4 k-mesh, light settings) to 25 s (48 k-points) on 4 vCPUs (AMD EPYC), summing to 84 s.", "r²SCAN+rVV10 single point, 3 runs (spin-polarised): from 11 s (9 atoms, 192 k-points, light settings) to 23 s (9 atoms, 448 k-points) on 16 vCPUs (AMD EPYC), summing to 47 s.", "r²SCAN+rVV10 relaxation (9 atoms, 150 k-points, spin-polarised, 6 steps): 49 s on 16 vCPUs (AMD EPYC).", "r²SCAN+rVV10 single point, 5 runs (9 atoms, light settings): from 6 s (81 k-points) to 16 s (4×4×4 k-mesh, spin-polarised) on 4 vCPUs (AMD EPYC), summing to 61 s.", "r²SCAN+rVV10 single point, 11 runs (spin-polarised): from 6 s (18 atoms, 24 k-points, light settings) to 46 s (36 atoms, 48 k-points, light settings) on 16 vCPUs (AMD EPYC), summing to 3.0 min.", "r²SCAN+rVV10 relaxation, 3 runs (spin-polarised): from 16 s (18 atoms, 36 k-points, 5 steps) to 70 s (36 atoms, 18 k-points, 7 steps) on 16 vCPUs (AMD EPYC), summing to 1.8 min.", "r²SCAN+rVV10 single point with band energies, 2 runs (9 atoms, 144 k-points, spin-polarised): 11 s (bands at 13 k-points) and 14 s (bands at 115 k-points) on 16 vCPUs (AMD EPYC).", "Together these used 2.0 vCPU-hours."]}}